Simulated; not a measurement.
{"material": "amorphous W₅₇Ti₃₅Zn₈", "family": "amorphous metals", "design": {"base": "W", "second": "Zn", "second_percent": 8, "third": "Ti", "third_percent": 35, "fourth": null, "fourth_percent": 0}, "nominal_atomic_percent": {"Ti": 35.0, "W": 57.0, "Zn": 8.0}, "method": "One cell of this glass, which learned potentials quenched from the melt and DFT then relaxed. One cell's values scatter about the glass's. So fast a quench leaves more disorder than a real glass has, and the composition may really crystallise or unmix. VASP then calculated the cells in r²SCAN at one k-point, without spin. A cell counts as relaxed if no force is over 0.15 eV/Å. For the moduli, our DFT code relaxed the atoms of this cell further, to a tolerance of 0.01 eV/Å, in r²SCAN at one k-point, at VASP's volume and with spin treated as in VASP. No atom moved by more than 0.02 Å. Our DFT code then relaxed the atoms again under each of six strains, at ±1%. A cell gives no moduli if an atom then moves by over 0.15 Å. One k-point is coarse for a metal, so a finer mesh could move the moduli either way. The moduli are Voigt's averages, an upper bound. Neighbours are counted within the mean of their solid-angle shells, and their means are over the atoms. The mean bond length averages each kind of bond's median. The formation energy is from the elements' crystals and molecules, whose runs had their own cutoff and k-meshes, with no correction.", "check_against_measurements": {"summary": "Against measurements on amorphous metals, this method's mean error, and its root-mean-square error in a change, were: density 3% high and 9% (31 cases); Young's modulus 9% low and 17% (58 cases, and 2 with no value). Over amorphous materials of all sorts, they were 1% high and 2% for 50 bond lengths, and 1% high and 13% for 53 coordination numbers. No formation energy or thermal conductivity was compared. Magnetisations were compared almost only for alloys rich in Fe, Co and Ni. The spins start parallel, so a dilute alloy can keep a moment here and really be no ferromagnet, as Co₄₅Y₅₅ did, with 0.12 T. Moduli for which DFT relaxed the atoms under strain, as here, weren't compared with measurements. In those that were, a learned potential proposed how the atoms shift, which relaxes them less fully, and so gives stiffer values. So this record's method is probably further below measured moduli, on average, than that comparison shows.", "properties": {"density": {"bar": "missed, with an error in a change of 9%, against a bar of 5.5% and 80% for predicting no change", "least_change_taken_as_resolved": "10%"}, "Young's modulus": {"bar": "unchecked", "least_change_taken_as_resolved": "22%"}}}, "atoms_in_the_cell": {"Ti": 35, "W": 57, "Zn": 8}, "density_g_per_cm3": 12.83, "youngs_modulus_gpa": 126.474, "mean_coordination": 12.74, "mean_bond_length_angstrom": 2.888, "formation_energy_ev_per_atom": 0.248, "bulk_modulus_gpa": 190.035, "shear_modulus_gpa": 45.524, "failures": [], "structure_from_the_learned_potential": {"cubic_cell_side_angstrom": 11.81, "positions_angstrom": {"Ti": [[11.031, 2.506, 8.939], [0.151, 0.276, 7.729], [6.762, 3.395, 3.235], [1.157, 3.912, 10.129], [8.657, 7.851, 3.031], [5.033, 5.369, 1.515], [2.511, 5.059, 2.597], [2.93, 5.179, 8.54], [9.725, 6.893, 0.244], [11.576, 2.71, 6.069], [8.804, 4.289, 7.869], [11.008, 5.461, 5.619], [7.96, 7.143, 6.191], [10.653, 7.725, 7.388], [10.061, 10.567, 2.978], [0.472, 9.778, 6.013], [4.033, 0.641, 0.036], [0.816, 8.563, 11.42], [6.125, 8.483, 4.165], [4.134, 6.928, 6.392], [1.284, 10.072, 3.389], [6.491, 4.591, 6.143], [6.708, 7.646, 1.222], [4.443, 9.907, 2.142], [10.553, 5.968, 3.08], [5.079, 5.993, 10.526], [1.38, 0.969, 10.623], [10.054, 0.313, 5.337], [7.892, 11.072, 9.612], [4.31, 0.514, 6.546], [3.034, 9.611, 7.547], [11.428, 11.14, 0.648], [7.876, 8.909, 8.042], [9.854, 10.383, 7.443], [8.201, 2.472, 5.76]], "W": [[7.374, 8.095, 10.558], [8.284, 2.63, 1.036], [7.303, 11.653, 6.519], [11.794, 4.904, 7.977], [4.318, 8.155, 0.032], [6.411, 6.461, 8.224], [5.915, 3.342, 0.23], [2.1, 10.501, 0.98], [5.537, 1.975, 4.912], [0.47, 3.832, 3.466], [9.713, 3.207, 3.78], [2.622, 2.488, 4.748], [8.024, 5.193, 1.753], [4.103, 2.718, 2.368], [0.643, 9.558, 8.818], [0.404, 6.077, 1.059], [7.328, 10.167, 2.36], [2.717, 0.12, 8.707], [4.326, 3.563, 6.908], [9.194, 6.518, 9.094], [1.934, 4.792, 5.829], [0.396, 0.864, 3.93], [1.866, 0.1, 5.798], [8.564, 5.212, 4.684], [3.201, 10.061, 10.489], [6.529, 1.817, 7.9], [10.294, 4.536, 10.593], [10.767, 8.21, 4.645], [1.24, 6.992, 4.187], [8.602, 0.115, 0.564], [7.687, 5.169, 10.847], [0.253, 6.721, 9.772], [2.758, 7.648, 9.385], [10.104, 8.935, 9.859], [10.546, 1.457, 2.141], [6.016, 0.809, 1.935], [3.475, 9.474, 4.952], [1.72, 1.227, 1.702], [5.307, 11.291, 8.91], [6.389, 1.154, 10.833], [8.362, 2.479, 10.114], [5.64, 9.439, 6.597], [8.061, 0.749, 3.561], [1.462, 7.239, 6.885], [0.951, 3.513, 0.852], [10.875, 2.003, 11.474], [5.789, 11.084, 4.364], [2.572, 6.037, 11.528], [11.395, 8.471, 2.018], [8.376, 9.787, 5.07], [9.039, 9.429, 0.462], [5.23, 8.602, 9.128], [6.096, 10.254, 11.629], [3.459, 0.222, 3.47], [4.032, 2.231, 9.361], [3.342, 3.47, 11.685], [1.944, 2.56, 7.632]], "Zn": [[2.284, 7.887, 1.848], [9.203, 1.169, 7.847], [10.498, 11.659, 9.945], [4.409, 4.533, 4.385], [6.358, 6.053, 3.692], [4.002, 7.195, 3.435], [10.382, 4.118, 1.383], [6.071, 3.976, 9.136]]}}, "structure_relaxed_by_dft": {"cubic_cell_side_angstrom": 11.795, "positions_angstrom": {"Ti": [[11.075, 2.4, 8.895], [0.147, 0.227, 7.651], [6.715, 3.404, 3.238], [1.263, 3.62, 10.048], [8.593, 7.873, 2.969], [4.793, 5.555, 1.539], [2.456, 5.034, 2.678], [2.936, 5.115, 8.58], [9.693, 6.868, 0.275], [11.498, 2.736, 6.028], [8.888, 4.173, 7.872], [10.919, 5.471, 5.657], [7.836, 7.215, 6.126], [10.711, 7.66, 7.385], [9.972, 10.516, 2.93], [0.508, 9.715, 6.024], [4.035, 0.705, 0.027], [0.919, 8.607, 11.386], [5.982, 8.438, 4.04], [4.25, 6.886, 6.489], [1.158, 10.069, 3.385], [6.548, 4.604, 6.188], [6.653, 7.604, 1.115], [4.447, 9.903, 2.105], [10.5, 6.036, 3.085], [5.164, 5.924, 10.543], [1.343, 0.687, 10.715], [10.094, 0.173, 5.293], [7.937, 11.12, 9.546], [4.317, 0.473, 6.561], [3.087, 9.594, 7.513], [11.421, 11.13, 0.735], [7.942, 8.896, 8.073], [9.834, 10.272, 7.363], [8.198, 2.467, 5.701]], "W": [[7.402, 8.132, 10.543], [8.239, 2.68, 1.072], [7.276, 11.631, 6.489], [0.08, 4.84, 7.954], [4.28, 8.171, 11.785], [6.46, 6.408, 8.274], [5.882, 3.429, 0.309], [2.144, 10.497, 1.001], [5.526, 1.98, 4.937], [0.41, 3.826, 3.472], [9.675, 3.275, 3.773], [2.635, 2.506, 4.734], [7.992, 5.246, 1.821], [4.077, 2.747, 2.381], [0.719, 9.528, 8.789], [0.421, 6.102, 1.142], [7.265, 10.159, 2.267], [2.691, 0.186, 8.679], [4.367, 3.506, 6.914], [9.204, 6.491, 9.06], [1.949, 4.83, 5.813], [0.399, 0.92, 3.919], [1.892, 0.071, 5.731], [8.501, 5.339, 4.593], [3.225, 10.101, 10.422], [6.598, 1.796, 7.892], [10.342, 4.489, 10.482], [10.576, 8.367, 4.699], [1.024, 7.069, 4.2], [8.579, 0.166, 0.539], [7.787, 5.191, 10.819], [0.323, 6.639, 9.792], [2.852, 7.644, 9.385], [10.182, 8.886, 9.871], [10.441, 1.457, 2.167], [5.986, 0.829, 1.914], [3.471, 9.489, 4.921], [1.676, 1.251, 1.694], [5.255, 11.324, 8.943], [6.367, 1.279, 10.813], [8.553, 2.272, 10.059], [5.678, 9.421, 6.599], [8.025, 0.721, 3.56], [1.525, 7.213, 6.993], [0.95, 3.554, 0.864], [10.905, 2.003, 11.495], [5.73, 11.075, 4.322], [2.521, 6.019, 11.512], [11.355, 8.47, 1.954], [8.189, 9.783, 4.963], [9.025, 9.472, 0.385], [5.293, 8.581, 9.096], [6.05, 10.346, 11.515], [3.468, 0.259, 3.406], [4.075, 2.258, 9.337], [3.348, 3.503, 11.663], [1.97, 2.575, 7.547]], "Zn": [[2.375, 7.862, 1.929], [9.238, 1.128, 7.735], [10.504, 11.615, 9.984], [4.403, 4.529, 4.439], [6.212, 6.02, 3.727], [3.761, 7.028, 3.825], [10.329, 4.187, 1.312], [6.193, 3.912, 9.194]]}}, "run_times": ["tight r²SCAN relaxation in our DFT code, 5 runs (100 atoms): 26 to 65 s each on 16 vCPUs (AMD EPYC, Intel Xeon).", "r²SCAN relaxations in our DFT code at a strain of each sign, 17 runs (100 atoms): 58 to 157 s each on 16 vCPUs (AMD EPYC, Intel Xeon)."]}